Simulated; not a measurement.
{"formula": "SrCaAs2", "space_group": "P-62m", "property": "relaxed structure and formation energy", "method": {"name": "r²SCAN+rVV10", "program": "dft", "known_error": "On compounds with a large volume per atom in our tests, it missed measured formation enthalpies by 0.06 eV per atom and volumes by 1.7% on average. Its competing phases and elements may have used any of our builds. Put on one zero, their energies agreed within 0.13 meV per atom in nine of ten, but about one magnetic run in fifty ended in another state."}, "notes": ["A learned potential took the relaxation's first steps, and DFT finished it. No distortion of lower symmetry was looked for, except any that an order of spins or orbitals brings, so the crystal may be unstable against one.", "The hull is built from a list of measured and predicted phases of these elements, in the same method. Most of those were relaxed by a learned potential and then loosely by DFT, which in a few left the potential's cell as it was.", "A label such as As1 counts that element's sites, in the structure's order.", "The formation energy is relative to fcc Sr (ferromagnetic in r²SCAN+rVV10, unlike the real metal; the moments lower that metal by about 8 meV per Sr atom), fcc Ca and grey As."], "caution": "Some of these results are doubtful; see the notes after them.", "values": {"formation_energy_eV_per_atom": -1.294, "energy_above_hull_meV_per_atom": 9, "cohesive_energy_eV_per_atom": 3.86, "band_gap_eV": 0.34, "gap_is_direct": false, "least_direct_gap_eV": 1.07, "density_g_per_cm3": 4.07, "volume_Å3_per_atom": 28.29, "magnetic_order": "none", "dimensions_of_bonding": 3, "is_polar": false, "nearest_neighbours_Å": {"As–As": 2.5, "Ca–As": 3.02, "Sr–As": 3.12}, "neighbours": {"Sr": "6 As (2 at 3.12 and 4 at 3.15 Å)", "Ca": "6 As (4 at 3.02 and 2 at 3.07 Å)", "As1": "1 As at 2.58 Å, 3 Ca at 3.07 Å and 3 Sr at 3.12 Å", "As2": "1 As at 2.50 Å, 3 Ca at 3.02 Å and 3 Sr at 3.15 Å"}, "lowest_mixture_of_other_formulas": [{"formula": "CaAs", "space_group": "P-62m", "share_of_atoms": 0.5, "formation_energy_eV_per_atom": -1.292, "structure_is_from": "the Materials Project"}, {"formula": "SrAs", "space_group": "P-62m", "share_of_atoms": 0.5, "formation_energy_eV_per_atom": -1.297, "structure_is_from": "the Materials Project"}], "energy_above_that_mixture_meV_per_atom": 0}, "structure": {"cell": {"a": 8.027, "c": 6.083}, "sites": [["Sr", "3f", 0.3544, 0, 0], ["Ca", "3g", 0.6856, 0, 0.5], ["As", "2e", 0, 0, 0.2118], ["As", "4h", "1/3", "2/3", 0.2946]], "relaxed_in": "r²SCAN+rVV10", "before_relaxation": {"source": "a calculated one, made by putting other elements into a structure from the Materials Project or the Crystallography Open Database and relaxing it with the learned potential PET-OMat", "space_group": "P-62m", "cell": {"a": 8.105, "c": 6.174}, "sites": [["Sr", "3f", 0.3539, 0, 0], ["Ca", "3g", 0.6849, 0, 0.5], ["As", "2e", 0, 0, 0.2106], ["As", "4h", "1/3", "2/3", 0.2949]]}}, "notes_on_the_results": {"notes": ["With a gap as narrow as this crystal's, r²SCAN+rVV10 can put the wrong valley lowest, as it does in Ge.", "Through its 6 As, Sr shares edges with 6 Sr and 6 Ca, and corners with 6 Ca. Through its 6 As, Ca shares edges with 6 Sr and 6 Ca, and corners with 6 Sr.", "The crystal lies 9 meV per atom above another structure of this formula, one from our own calculations in space group P6_3/mmc. That structure has a formation energy of −1.303 eV per atom and 28.4 Å³ per atom, and is listed with 8 atoms in its primitive cell. On its own mesh of k-points, that structure's gap is 0.1 eV in r²SCAN+rVV10 (a full calculation, which looks between those k-points, may find it up to 1 eV narrower, or closed).", "No moments survive from a start with parallel spins.", "The band gap is indirect, from Γ to A. The least direct gap lies at H.", "In r²SCAN+rVV10, a gap as narrow as this crystal's is often half the real one, or less."]}, "run_times": {"relaxation_and_ground_state": ["The learned potential PET-MAD, first guess at the structure, which DFT may not use (12 atoms): 15 s on 4 vCPUs (AMD EPYC).", "r²SCAN+rVV10 single point, 2 runs (12 atoms): 18 s (150 k-points) and 20 s (36 k-points, spin-polarised) on 4 vCPUs (AMD EPYC).", "r²SCAN+rVV10 relaxation (12 atoms, 80 k-points, 6 steps): 15 s on 16 vCPUs (AMD EPYC).", "r²SCAN+rVV10 single point with band energies (12 atoms, 80 k-points, bands at 64 k-points): 14 s on 16 vCPUs (AMD EPYC).", "r²SCAN+rVV10 single point with band energies, 2 runs (12 atoms, 80 k-points): 20 s (bands at 22 k-points) and 29 s (bands at 21 k-points) on 4 vCPUs (AMD EPYC).", "Together these used 15 vCPU-minutes."]}}